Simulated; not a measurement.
{"formula": "LiNbSe3", "space_group": "Cc", "property": "spin–orbit splittings at the band edges", "method": {"name": "r²SCAN with spin–orbit coupling", "program": "dft", "known_error": "In our tests on 11 semiconductors with no atom heavier than tellurium, r²SCAN's split-off energies were typically 5% under the measured ones (in Carrier and Wei, arXiv:cond-mat/0403409), while its gaps are usually too narrow, and its spin splittings have had only one test against measurement (Sakano et al., arXiv:1205.3005)."}, "notes": ["The bands, and so the gap, were made self-consistent with spin–orbit coupling, with no atom moved.", "Coordinates of k are in the reciprocal axes of the conventional cell."], "caution": "The crystal's structure or ground state is in some doubt; see the notes after the results.", "values": {"r²SCAN_gap_without_the_coupling_eV": 0.8, "r²SCAN_gap_with_the_coupling_eV": 0.79, "valence_top_at": "zone-boundary point k = (0, 1, 0)", "conduction_bottom_at": "near k = (0.25, 1, 0.21)", "valence_spin_splitting_meV": 0, "valence_spin_splitting_coefficient_α_eV_Å": 0.06, "conduction_spin_splitting_meV": 15}, "structure": {"cell": {"a": 7.04, "b": 11.381, "c": 6.418, "beta": 110.06}, "sites": [["Li", "4a", 0, 0.1512, 0], ["Nb", "4a", -0.0196, 0.4977, 0.7028], ["Se", "4a", 0.2846, 0.4841, 0.0843], ["Se", "4a", 0.3117, 0.1497, 0.4088], ["Se", "4a", 0.3438, 0.1578, -0.0803]], "relaxed_in": "r²SCAN", "starting_structure": "a calculated one from the Alexandria database"}, "ground_state": {"method": "r²SCAN", "program": "dft", "energy_above_hull_meV_per_atom": 47, "magnetic_order": "none"}, "notes_on_the_results": {"notes": ["Without the coupling, neither edge is a threefold level that lies clear of the other bands, so no split-off energy is given.", "Spins at the valence edge: the band's two branches lie within 1 meV of each other. Near the zone-boundary point k = (0, 1, 0) they part by 2αk, with a linear coefficient α of 0.06 eV Å along [1 0 −2], under 0.05 along [0 1 0], and next to nothing at right angles to both. The spins mix Rashba's pattern with Dresselhaus's. Their component along any one axis makes up at most 90% of their squared length, with each direction of k weighted by its splitting squared. Rashba's pattern makes up 80% of the spins' squared length, with the same weights.", "Spins at the conduction edge: the band's two branches lie 15 meV apart, with their spins along [0 1 0]. The edge is a valley away from the k-points at which time reversal makes them meet, so it has no linear coefficient. Of such points the band comes nearest to the edge at the zone-boundary point k = (0, 1, 0), 40 meV higher, near which its branches part by 2αk, with α of 0.14 eV Å roughly along [1 0 3] and next to nothing across it.", "The remaining notes are on the crystal's structure and ground state.", "The crystal's relaxation moved far from the starting structure.", "At its size, the gap in r²SCAN is typically 20 to 40% too narrow, by our tests, and can be under half the real one."]}, "run_times": {"this_property": ["r²SCAN+SOC single point with band energies (10 atoms, 80 k-points, with a search for the band edges over many further k-points): 79 s on 16 vCPUs (Intel Xeon)."]}}